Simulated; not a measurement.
{"formula": "MgZnTeSe", "space_group": "R3m", "property": "lattice thermal conductivity", "of": {"temperature_K": 300}, "method": {"name": "the phonons' Boltzmann equation with three-phonon, four-phonon and isotope scattering, and wave-like tunnelling between branches, on forces from r²SCAN+rVV10", "program": "The DFT code, phono3py 4.13 and FourPhonon 1.3, with our own scripts for the force constants", "known_error": "In our test of r²SCAN near 300 K on 44 crystals that are bonded in three dimensions, it lay typically 13% above single crystals' measured values and 50% above polycrystals', and one in ten was off by a factor of 2."}, "notes": ["Mg and Zn are ordered here on sites with like surroundings, over which a real sample may mix them at random. The conductivity is the ordered model's. Scattering by disorder is left out, so the disordered alloy's may be several times lower, above all where it mixes unlike masses.", "The conductivity is a mean over directions, for the perfect lattice as it is at 0 K, whether or not that survives to this temperature.", "The force constants were fitted to the forces in 150 randomly displaced supercells, with Born charges found by perturbation theory with r²SCAN.", "The strongest bonds set the cubic forces' share, which says little of a loosely held atom.", "The carriers' medians are weighted by the heat that each mode carries, and that of the free path needn't be the product of the other two. These medians follow whichever modes still carry the heat, so more scattering can raise them.", "Branches are counted from the lowest at each wavevector.", "The phonons' mesh has 3,249 wavevectors, and a listed mode's share of the heat is that of all its equivalent wavevectors together. The modes nearest Γ also stand for the longer waves that the mesh misses, so their shares, and those of the lowest frequencies, depend on the mesh. The four-phonon rates are sampled at random, so the lifetime and share of a mode that is scattered mostly that way can be far off.", "Tunnelling between branches is in the conductivity, and is left out of the shares of the heat and of the medians.", "The grains' walls are taken to scatter every phonon. The values by axis within one grain have the bulk crystal's tunnelling.", "Wavevectors q are in the reciprocal axes of the conventional cell.", "The values leave out spin–orbit coupling.", "The remaining notes are on the crystal's structure and ground state.", "The gap in r²SCAN+rVV10 is typically 20 to 30% too narrow, by our tests.", "With spin–orbit coupling a gap in r²SCAN+rVV10 is usually too narrow, so it needn't be nearer the real one than the gap without."], "values": {"conductivity_W_per_m_K": 14, "conductivity_by_axis_W_per_m_K": {"a": 15, "b": 15, "c": 11}, "isotopically_pure_conductivity_W_per_m_K": 14, "conductivity_in_100_nm_grains_W_per_m_K": 6.5, "conductivity_by_axis_within_one_100_nm_grain_W_per_m_K": {"a": 7.5, "b": 7.5, "c": 4.6}, "frequency_below_which_heat_is_carried_in_100_nm_grains_cm-1": {"50%": 59, "90%": 105}, "percent_of_heat_by_the_lowest_three_branches_in_100_nm_grains": 63, "lattice_thermal_diffusivity_mm2_per_s": 9.5, "isochoric_heat_capacity_MJ_per_m3_K": 1.43, "heat_carriers": {"median_free_path_nm": 100, "median_speed_km_per_s": 2.0, "median_lifetime_ps": 56, "percent_of_heat_capacity_that_carries_half_the_heat": 1.9}, "frequency_below_which_heat_is_carried_cm-1": {"50%": 39, "90%": 89}, "percent_of_heat_by_frequency_cm-1": {"0 to 20": 15, "20 to 40": 35, "40 to 60": 20, "60 to 80": 14, "80 to 100": 8, "100 to 120": 3, "over 120": 3}, "percent_of_heat_by_branch": {"1": 26, "2": 33, "3": 19, "4": 11, "5": 9, "6": 2, "7 to 12": 1}, "modes_that_carry_the_most_heat": [{"branch": 2, "at": "q = (1/19, 0, 0)", "equivalent_wavevectors": 6, "frequency_cm-1": 11, "speed_km_per_s": 2.3, "lifetime_ps": 890, "percent_of_heat": 4.0}, {"branch": 3, "at": "q = (1/19, 0, 0)", "equivalent_wavevectors": 6, "frequency_cm-1": 21, "speed_km_per_s": 4.4, "lifetime_ps": 210, "percent_of_heat": 3.6}, {"branch": 2, "at": "q = (1/19, 0, 1/3)", "equivalent_wavevectors": 6, "frequency_cm-1": 17, "speed_km_per_s": 2.2, "lifetime_ps": 420, "percent_of_heat": 1.8}, {"branch": 3, "at": "q = (0, 1/19, 1/3)", "equivalent_wavevectors": 6, "frequency_cm-1": 29, "speed_km_per_s": 3.9, "lifetime_ps": 130, "percent_of_heat": 1.7}, {"branch": 2, "at": "q = (0, 1/19, 1/3)", "equivalent_wavevectors": 6, "frequency_cm-1": 18, "speed_km_per_s": 2.7, "lifetime_ps": 260, "percent_of_heat": 1.6}, {"branch": 1, "at": "q = (1/19, 0, 0)", "equivalent_wavevectors": 6, "frequency_cm-1": 9, "speed_km_per_s": 2.1, "lifetime_ps": 410, "percent_of_heat": 1.5}, {"branch": 1, "at": "q = (1/19, 0, 1/3)", "equivalent_wavevectors": 6, "frequency_cm-1": 16, "speed_km_per_s": 2.3, "lifetime_ps": 330, "percent_of_heat": 1.4}, {"branch": 3, "at": "q = (1/19, 0, 1/3)", "equivalent_wavevectors": 6, "frequency_cm-1": 27, "speed_km_per_s": 3.7, "lifetime_ps": 120, "percent_of_heat": 1.4}], "heat_capacity_weighted_anharmonic_linewidth_percent_of_frequency": 0.87, "cubic_forces_at_classical_thermal_displacements_percent_of_harmonic": 21, "four_phonon_percent_of_heat_carrying_phonons_scattering": 16, "tunnelling_percent_of_conductivity": 1}, "structure": {"cell": {"a": 4.263, "c": 20.817}, "sites": [["Mg", "3a", 0, 0, 0], ["Zn", "3a", 0, 0, 0.4881], ["Te", "3a", 0, 0, 0.8654], ["Se", "3a", 0, 0, 0.37]], "relaxed_in": "r²SCAN+rVV10", "starting_structure": "a calculated one, made by putting other elements into a structure from the Materials Project or the Crystallography Open Database and relaxing it with the learned potential PET-OMat"}, "ground_state": {"method": "r²SCAN+rVV10", "program": "dft", "energy_above_hull_meV_per_atom": 38, "magnetic_order": "none"}, "notes_on_the_results": {"notes": ["The conductivity would be 21% higher without four-phonon scattering, and 2% lower in the relaxation-time approximation.", "Our own correction for the longest sound waves, which phono3py's mesh samples poorly, gives 9% of the conductivity.", "By the fitted force constants, the lowest optical mode at Γ is 50 cm⁻¹, moving the atoms mostly perpendicular to c, with 49% of its kinetic energy on Se, 22% on Te, 16% on Mg and 13% on Zn; and the lowest mode of the waves that double the cell, at q = (0, 0, 3/2), is 30 cm⁻¹, moving the atoms mostly perpendicular to c, with 56% of its kinetic energy on Te and 32% on Zn. Under 40 cm⁻¹ the fit can be off by tens of cm⁻¹, and can hide a weak instability.", "A separate calculation of its harmonic spectrum, by frozen waves, found no imaginary mode at its own wavevectors."]}, "run_times": {"this_property": ["Drawing of randomly displaced supercells: 1 s on 4 vCPUs (Intel Xeon).", "r²SCAN+rVV10 single point, 85 runs: from 8 s (16 atoms, 16 k-points) to 87 s (28 atoms, 8 k-points) on 4 vCPUs, summing to 31 min.", "r²SCAN+rVV10 single point, 69 runs: from 5 s (20 atoms, 18 k-points) to 21 s (24 atoms, 12 k-points) on 16 vCPUs, summing to 10 min.", "r²SCAN DFPT permittivity and Born charges with their ground state (4 atoms, 196 k-points, further k-points of its own for the field's response): 57 s on 4 vCPUs (Intel Xeon Platinum 8488C).", "phono3py and FourPhonon, phonon Boltzmann transport with three-phonon scattering and randomly sampled four-phonon processes, after a fit of force constants to given forces (4 atoms, 3,249 three-phonon q-points): 2.4 min on 16 vCPUs (AMD EPYC).", "Together these used 5.6 vCPU-hours."]}}